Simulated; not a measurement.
{"formula": "Mg2GaPN4", "space_group": "Pmn2_1", "property": "point defect", "of": {"defect": "interstitial Ga"}, "method": {"name": "r²SCAN supercell at one k-point, searched from several starting structures in PBEsol, relaxed in VASP, given its energies by single points in our DFT code, corrected for its size, and set against HSE06's band edges", "program": "VASP 6.6.1 for the supercells' structures, with our DFT code for their energies, our DFT code for the band edges and the permittivity, and pydefect 0.10.1 for the correction", "known_error": "This sort of defect wasn't checked systematically, but donors' levels deeper than 0.1 eV were 0.4 eV from measured ones on average, and anion vacancies' 0.6 eV; formation energies were 0.5 eV off for Schottky and Frenkel pairs, nearly all in halides, and a like calculation of neutral oxygen vacancies was 0.8 eV off. All those tests but the oxygen vacancies' had VASP's energies for the supercells, and not our DFT code's. The cells weren't relaxed again in our DFT code, which would usually change the energies only slightly."}, "notes": ["Charges from +3 to +1 were calculated, in a supercell of 64 atoms whose images lie 9.8 Å apart. There, at one mean-value k-point, away from Γ, VASP relaxed 25 defect structures with PBEsol, and then, with r²SCAN, the best at each charge that the defect held. A relaxation stops, often at its first step in the second functional, once it is predicted to gain under 4 meV more in the first or 8 meV in the second, and that gain is counted. One that runs out of steps may have up to 50 meV left. The size correction (after Kumagai and Oba) uses a static permittivity of 7.3 to 9.7 by axis.", "Each charge's spin was chosen at a k-point that splits degenerate levels, and in PBEsol unless another came close there, so a higher one may be the true one.", "The remaining notes are on the crystal's structure and ground state.", "The gap in r²SCAN is typically 20 to 30% too narrow, by our tests."], "caution": "Some of these results are doubtful; see the notes after them.", "values": {"host_band_gap_eV": 4.05, "stable_charges": null, "transition_levels": [{"charges": "+3/+1", "above_valence_band_eV": 2.13, "below_conduction_band_eV": 1.92}], "formation_energy_with_fermi_level_at_valence_band_top_eV": {"+3": -0.55, "+2": 2.17, "+1": 3.71}, "formation_energy_with_fermi_level_in_mid_gap_eV": 5.52, "growth_for_these_energies": {"favours_the_defect": "most", "chemical_potentials_from_elements_at_0_K_eV": {"Ga": 0.0}, "in_equilibrium_with": ["the phases into which the crystal would decompose, in its place", "elemental Ga"]}, "opposite_growth": {"chemical_potentials_from_elements_at_0_K_eV": {"Ga": -0.28}, "in_equilibrium_with": ["the phases into which the crystal would decompose, in its place", "N₂ gas at 1000 K and 1 bar", "solid GaN from the Materials Project"], "adds_to_formation_energy_eV": 0.28}}, "structure": {"cell": {"a": 6.144, "b": 5.633, "c": 5.075}, "sites": [["Mg", "4b", 0.2479, 0.171, 0], ["Ga", "2a", 0, 0.3542, 0.4933], ["P", "2a", 0, 0.6644, 0.9904], ["N", "2a", 0, 0.3924, 0.1112], ["N", "2a", 0, 0.6553, 0.667], ["N", "4b", 0.2226, 0.8126, 0.089]], "relaxed_in": "r²SCAN", "starting_structure": "a calculated one from the Alexandria database"}, "ground_state": {"method": "r²SCAN", "program": "our DFT code", "energy_above_hull_meV_per_atom": 34, "magnetic_order": "none"}, "notes_on_the_results": {"notes": ["Aligned by the mean electrostatic potential, HSE06's valence-band top lies 0.68 eV below r²SCAN's, and its conduction-band bottom 0.24 eV above r²SCAN's, whose gap is 3.13 eV with the supercell's settings. Unless it is said below, a deep level stays put while those edges move, so its depth changes by that edge's shift.", "The formation energies and levels are from single points in our DFT code with r²SCAN, at the same k-point, on the structures that VASP relaxed: the perfect cell's and the defect's at charges of +3, +2 and +1. The elements' energies are our DFT code's too, as the chemical potentials are. The structures, the spins, the orbitals that decide which states count and the band masses are VASP's. So are r²SCAN's own gap and band edges above.", "The level (+3/+1) takes more than one electron at once (negative U), and there the charge +2 lies 0.59 eV higher.", "At a charge of +3, it has 4 N at 1.93 to 2.04 Å, and one Mg atom has moved 2.5 Å away from it. At a charge of +1, it has 3 N at 1.98 to 2.36 Å, and 2 Mg atoms have moved 0.7 to 0.8 Å away from it.", "These energies put the crystal 34 meV per atom above its competing phases of other formulas, so it is taken as level with them, which narrows the chemical potentials' range or fixes them.", "No run was made at a negative charge, since the search stops where PBEsol shows no level of the defect's own for more electrons, so such a state isn't ruled out. No search was made for a distortion that traps its electron on the host's atoms, and one so light is taken to stay free. At charges of +3 and +1, 15 of the structures began with this Ga exchanged with a nearby Mg or P, or in a further void, between cations. Low-lying results were relaxed at neighbouring charges too. The promising ones were relaxed with r²SCAN too, and were to count only where they lay over 0.05 eV below the best other structure. In VASP's runs with r²SCAN, those led to a lower structure than the rest of the search did, by 1.84 eV at +3. At +3 this Ga has taken the place of one Mg, and lies 0.15 Å from that site. So the defect is there really Ga on Mg's site, with an interstitial Mg 2.64 Å away. At +3 that Mg has 6 N at 2.06 to 2.42 Å, 2 Mg at 2.41 to 2.44 Å, 1 P at 2.45 Å and 1 Ga at 2.49 Å. No barrier between the forms was calculated, so a higher one may persist, with other levels. Not every stable charge has that form, and a level between two forms holds only in equilibrium, since the atoms have to change places. Once this Ga has the site of one Mg or P, and that atom lies about 3.4 Å away or more, the two are taken as separate defects, and aren't counted here. Those may together cost less.", "Where this defect's charge is +3, an atom has left its site, or a carrier lies some way off, so the defect has no clear centre. The size correction's point charge is then put at whichever of several places, among the defect's parts, makes the correction largest. One point charge describes so extended a defect only roughly, so that energy and its levels are less sure.", "No charge more negative than +1 was calculated. The defect may rearrange again to take more carriers, so which of those are stable isn't known.", "N₂ is taken as no richer than at 1000 K and 1 bar, and all else is at 0 K. With the Fermi level near enough to the valence-band top its energy is below zero, so it would form until it had pushed the Fermi level back.", "The size correction reaches 2.6 eV, so the energy at a charge of +3 is less sure. Only its likeliest places were calculated, so a lower one may have been missed. Only the nearest neighbours are listed, so longer bonds may be left out. HSE06 often makes so wide a gap too narrow, by a few tenths of an eV or, in the widest, by over 2 eV, so levels may lie further from one edge or both than is given, and one just inside the true gap may be missed. The edges' error also passes into the formation energies of charged states, and of those with a shallow or localised carrier.", "At some charges this defect may be lower with a carrier that traps itself beside it, since such a trap wasn't sought at every charge. So the values that this is likeliest to change aren't given, and the others are for the structures that were found."]}, "run_times": {"this_property": ["Our DFT code, r²SCAN single point, 5 runs: from 16 s (65 atoms, 1 k-point, charged cell) to 42 s (65 atoms, 1 k-point, spin-polarised, charged cell) on 4 vCPUs (Intel Xeon), summing to 2.1 min.", "Our DFT code, HSE06 single point with band energies (16 atoms, 36 k-points, bands at 1 k-point): 40 s on 16 vCPUs (AMD EPYC).", "Our DFT code, r²SCAN single point with band energies (16 atoms, 108 k-points, bands at 4 k-points): 10 s on 4 vCPUs (Intel Xeon 6975P-C).", "Our DFT code, r²SCAN DFPT Γ-point phonons, permittivity and Born charges with their ground state (16 atoms, 54 k-points, further k-points of its own for the field's response): 47 s on 16 vCPUs (AMD EPYC).", "pydefect, finite-size charge corrections, 29 runs: 1 to 4 s each on 4 vCPUs, summing to 72 s.", "Its runs, timed or not, include those on the perfect crystal, and any on an element, but not those behind its hull of competing phases."]}}